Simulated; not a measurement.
{"formula": "WS2", "space_group": "P6_3/mmc", "property": "point defect", "of": {"defect": "H on S's site"}, "method": {"name": "HSE06 supercell at one k-point, with the atoms relaxed from where r²SCAN+rVV10 left them after a search in PBEsol, and corrected for its size, with r²SCAN+rVV10's changes of energy in a larger supercell of 114 atoms", "program": "VASP 6.6.1, with our DFT code for the band gap and the permittivities, and pydefect 0.10.1 for the correction", "known_error": "This sort of defect wasn't checked systematically, but donors' levels deeper than 0.1 eV were 0.3 eV from measured ones on average, and anion vacancies' 0.5 eV; those tests had no larger supercell and no relaxation in the hybrid. This method failed a later check on impurities of many sorts, though it would have passed without the cases in Ge. It missed 11 of 52 measured levels, and we allowed at most a fifth. With each missed one put at a band edge, it was off by 17% of the gap on average, and a guess of mid-gap by 24%. That leaves out 54 more, which it hadn't settled or hadn't been run for. Of the 33 in hosts other than Ge it missed 2, and was off by 9%, against that guess's 24%."}, "notes": ["Charges from +1 to −3 were calculated, in a supercell of 54 atoms whose images lie 9.5 Å apart. There, at one mean-value k-point, away from Γ, VASP relaxed 16 defect structures with PBEsol, and then, with r²SCAN+rVV10, the best at each charge that the defect held. A relaxation stops, often at its first step in the second functional, once it is predicted to gain under 4 meV more in the first or 8 meV in the second, and that gain is counted. One that runs out of steps may have up to 50 meV left. The size correction (after Kumagai and Oba) uses a static permittivity of 5.4 to 13.3 by axis.", "Only the nearest neighbours are listed, so longer bonds may be left out.", "The remaining notes are on the crystal's structure and ground state.", "The gap in r²SCAN+rVV10 is typically 20 to 30% too narrow, by our tests."], "values": {"host_band_gap_eV": 1.59, "stable_charges": [1, 0, -1], "transition_levels": [{"charges": "+1/0", "above_valence_band_eV": 0.28, "below_conduction_band_eV": 1.3}, {"charges": "0/-1", "above_valence_band_eV": 1.07, "below_conduction_band_eV": 0.52}], "capture_of_a_carrier": {"charge_before": -1, "captures": "hole", "zero_phonon_line_eV": 1.07, "relaxation_energy_eV": 0.2, "mean_phonon_energy_meV": 74, "huang_rhys_factor": null, "classical_barrier_to_nonradiative_capture_eV": 0.94, "emission_peak_if_radiative_eV": 0.87, "emission_width_at_300_K_eV": 0.3}}, "structure": {"cell": {"a": 3.17, "c": 12.492}, "sites": [["W", "2c", "1/3", "2/3", 0.25], ["S", "4f", "1/3", "2/3", 0.6249]], "relaxed_in": "r²SCAN+rVV10", "starting_structure": "a measured one from the Crystallography Open Database"}, "ground_state": {"method": "r²SCAN+rVV10", "program": "our DFT code", "energy_above_hull_meV_per_atom": 0, "magnetic_order": "none"}, "notes_on_the_results": {"notes": ["VASP then relaxed the perfect cell and five of the defect's structures in HSE06, on the same lattice but without dispersion forces. The perfect cell's atoms moved by up to 0.02 Å, which gained 0.13 eV, and the defect's structures were given the same moves beforehand. The valence-band top is the perfect cell's highest level, moved by r²SCAN's step from its k-point to the true top. The gap of 1.59 eV is HSE06's by our DFT code on r²SCAN's structure, plus the 0.01 eV by which relaxing widened it at the cell's k-point. These values leave out spin–orbit coupling, which narrows the ground state's gap by 0.05 eV.", "With r²SCAN+rVV10, VASP also relaxed the states that are stable or nearly so in a larger supercell, of 114 atoms whose images lie 13.8 Å apart, and corrected them likewise. That changed their energies by −0.11 eV at +1, −0.04 eV at 0, −0.11 eV at −1 and −0.20 eV at −2. HSE06 wasn't run in that cell, and its energies at those charges are given the same changes.", "As the Fermi level rises through the gap, the defect's charge goes from +1 to 0, then −1. (+1/0) lies 0.28 eV above the valence-band top and 1.30 eV below the conduction-band bottom. (0/−1) lies 1.07 eV above the valence-band top and 0.52 eV below the conduction-band bottom.", "Counting from the valence-band top, the study from r²SCAN+rVV10's energies, in HSE06's gap of 1.58 eV on r²SCAN's structure, has (+1/0) at 0.34 eV; (0/−1) at 1.01 eV.", "At a charge of +1, it has 3 W at 2.04 Å, where S had 3 W at 2.40 Å, and lies 0.6 Å off the site. At a charge of 0, with one unpaired electron and 80% of the atoms' spin on two W, it has 3 W at 2.00 to 2.06 Å, where S had 3 W at 2.40 Å, and lies 0.6 Å off the site. At a charge of −1, it has 3 W at 1.77 to 2.55 Å, where S had 3 W at 2.40 Å, and lies 0.7 Å off the site.", "The defect's own relaxation in HSE06 gained 0.00 eV at +1, 0.00 eV at 0, 0.01 eV at −1, 0.01 eV at −2 and 0.01 eV at −3.", "At a charge of −1 the defect can capture a hole from the valence-band top, which frees 1.07 eV. The atoms then move, by 2.0 amu^½ Å in mass-weighted distance, and give 0.20 eV to phonons, so the emission peaks at 0.87 eV. By the forces that set off that motion, the phonons' mean energy is 74 meV, and so the Huang–Rhys factor is 2.7. That makes the band 0.29 eV wide at half its height in the cold, and 0.30 eV at 300 K. The two states' parabolas cross 0.94 eV up, which is the classical barrier to capture without light. Any error in HSE06's gap passes into these energies. Stiff modes rule the phonons' mean energy, and far softer ones the atoms' motion, so that Huang–Rhys factor can't be trusted. In our one test, HSE06 put the emission of C in GaN 0.6 eV too low.", "The functionals r²SCAN+rVV10, HSE06 and DD-RSH-CAM agree that this defect can turn positive (a donor level) or negative (an acceptor level), and that it is stable at a charge of +1, 0 and −1. A level counts here however deep it is, and needn't dope the crystal. Of the levels that can be compared, (+1/0) differs most: r²SCAN+rVV10, HSE06 and DD-RSH-CAM put it 22%, 18% and 19% of the way up their gaps, and differ by 4% of the gap. These results aren't independent: each hybrid starts from r²SCAN+rVV10's structures and spins and tries no other charge, and r²SCAN+rVV10 takes HSE06's band edges.", "Across a series of dopants on S's site in this crystal, r²SCAN+rVV10 and HSE06 agree on the trend of the levels that both give as values. Among 6 dopants, 13 pairs of those levels have the same charges and lie at least 5% of the gap apart in some functional, and both put 13 of these pairs in the same order. That leaves out any level that one of them doesn't settle, on which they may agree less. On whether a dopant can turn positive, negative, both or neither anywhere in the gap, they agree for 9 of the 9 whose stable charges both give. DD-RSH-CAM has too few of those levels to be compared."]}, "run_times": {"this_property": ["Our DFT code, r²SCAN single point, 2 runs (6 atoms): 5 s (98 k-points) and 5 s (432 k-points) on 4 vCPUs (AMD EPYC).", "Our DFT code, r²SCAN single point with band energies, 4 runs (6 atoms): from 4 s (98 k-points, bands at 7 k-points) to 5 s (98 k-points, bands at 21 k-points) on 4 vCPUs (AMD EPYC), summing to 18 s.", "Our DFT code, HSE06 single point with band energies (6 atoms, 243 k-points, bands at 4 k-points): 33 s on 16 vCPUs (AMD EPYC).", "Our DFT code, r²SCAN DFPT Γ-point phonons, permittivity and Born charges with their ground state (6 atoms, 243 k-points, further k-points of its own for the field's response): 18 s on 16 vCPUs (AMD EPYC).", "pydefect, finite-size charge corrections, 25 runs: 1 to 3 s each on 4 vCPUs (AMD EPYC), summing to 64 s.", "Its runs, timed or not, include those on the perfect crystal, and the semilocal search for the defect's structures."]}}